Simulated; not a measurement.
{"formula": "BaCuSF", "space_group": "P4/nmm", "property": "cell", "units": {"volume": "Å³ per atom", "a": "Å", "c": "Å"}, "notes": ["A calculated cell leaves out zero-point and thermal expansion, unless its method names them.", "The starting structure is a calculated one from the Materials Project, with 8 atoms in the primitive cell.", "A method without structure_from relaxed the crystal itself. Its time sums all of its runs on this crystal, with any search of magnetic orders. A method with structure_from starts from that ground state, whose runs its time leaves out, and so does one with relaxed_again_from, which then relaxes the crystal by its own method. Runs on elements and free atoms, which many crystals share, are mostly left out too. Machines differ, so like runs' times can differ severalfold. K-points are counted before symmetry."], "calculated": {"the local density approximation": [{"method": "LDA", "program": "our DFT code", "values": {"volume": 17.58, "a": 3.982, "c": 8.87}, "vCPU_hours": 0.031, "longest_run": "Our DFT code, LDA single point with band energies (8 atoms, 64 k-points, bands at 63 k-points): 7 s on 4 vCPUs (AMD EPYC)"}], "GGAs": [{"method": "AM05", "program": "VASP 6.6.1", "values": {"volume": 18.44, "a": 4.051, "c": 8.991}}, {"method": "BLYP", "program": "our DFT code", "values": {"volume": 20.61, "a": 4.217, "c": 9.274}, "vCPU_hours": 0.034, "longest_run": "Our DFT code, BLYP single point with band energies (8 atoms, 64 k-points, bands at 58 k-points): 9 s on 4 vCPUs (AMD EPYC)"}, {"method": "PBE", "program": "VASP 6.6.1", "values": {"volume": 19.36, "a": 4.124, "c": 9.108}}, {"method": "PBE", "program": "our DFT code", "values": {"volume": 19.34, "a": 4.122, "c": 9.106}, "vCPU_hours": 0.031, "longest_run": "Our DFT code, PBE relaxation (8 atoms, 64 k-points, 6 steps): 8 s on 4 vCPUs (AMD EPYC)"}, {"method": "PBEsol", "program": "our DFT code", "values": {"volume": 18.24, "a": 4.035, "c": 8.962}, "vCPU_hours": 0.031, "longest_run": "Our DFT code, PBEsol relaxation (8 atoms, 64 k-points, 6 steps): 7 s on 4 vCPUs (AMD EPYC)"}, {"method": "PBEsol", "program": "VASP 6.6.1", "values": {"volume": 18.24, "a": 4.037, "c": 8.955}}, {"method": "revPBE", "program": "our DFT code", "values": {"volume": 20.01, "a": 4.172, "c": 9.195}, "vCPU_hours": 0.033, "longest_run": "Our DFT code, revPBE single point (8 atoms, 256 k-points): 7 s on 4 vCPUs (AMD EPYC)"}, {"method": "RPBE", "program": "our DFT code", "values": {"volume": 20.26, "a": 4.191, "c": 9.228}, "vCPU_hours": 0.032, "longest_run": "Our DFT code, RPBE relaxation (8 atoms, 64 k-points, 6 steps): 7 s on 4 vCPUs (AMD EPYC)"}], "GGAs with dispersion forces": [{"method": "BEEF-vdW", "program": "VASP 6.6.1", "values": {"volume": 19.84, "a": 4.169, "c": 9.133}}, {"method": "optB86b-vdW", "program": "VASP 6.6.1", "values": {"volume": 18.73, "a": 4.085, "c": 8.982}}, {"method": "optB88-vdW", "program": "VASP 6.6.1", "values": {"volume": 19.1, "a": 4.116, "c": 9.017}}, {"method": "PBE+D3", "program": "our DFT code", "values": {"volume": 18.59, "a": 4.063, "c": 9.009}, "vCPU_hours": 0.032, "longest_run": "Our DFT code, PBE+D3 single point with band energies (8 atoms, 64 k-points, bands at 63 k-points): 7 s on 4 vCPUs (AMD EPYC)"}, {"method": "rev-vdW-DF2", "program": "VASP 6.6.1", "values": {"volume": 18.84, "a": 4.092, "c": 8.999}}, {"method": "revPBE+D3", "program": "our DFT code", "values": {"volume": 18.54, "a": 4.053, "c": 9.029}, "vCPU_hours": 0.036, "longest_run": "Our DFT code, revPBE+D3 single point with band energies (8 atoms, 64 k-points, bands at 63 k-points): 10 s on 4 vCPUs (AMD EPYC)"}, {"method": "rVV10", "program": "VASP 6.6.1", "values": {"volume": 19.42, "a": 4.137, "c": 9.076}}, {"method": "vdW-DF-cx", "program": "VASP 6.6.1", "values": {"volume": 18.44, "a": 4.06, "c": 8.949}}, {"method": "vdW-DF2", "program": "VASP 6.6.1", "values": {"volume": 20.95, "a": 4.255, "c": 9.257}}, {"method": "vdW-DF3-opt2", "program": "VASP 6.6.1", "values": {"volume": 18.7, "a": 4.082, "c": 8.979}}], "meta-GGAs": [{"method": "LAK", "program": "VASP 6.6.1", "values": {"volume": 19.76, "a": 4.151, "c": 9.173}}, {"method": "MS2", "program": "VASP 6.6.1", "values": {"volume": 18.76, "a": 4.075, "c": 9.035}}, {"method": "revTPSS", "program": "VASP 6.6.1", "values": {"volume": 18.68, "a": 4.074, "c": 9.006}}, {"method": "r²SCAN", "program": "our DFT code", "values": {"volume": 18.99, "a": 4.092, "c": 9.071}, "vCPU_hours": 0.049, "longest_run": "Our DFT code, r²SCAN single point with band energies (8 atoms, 64 k-points, bands at 63 k-points): 12 s on 4 vCPUs (Intel Xeon 6975P-C)"}, {"method": "r²SCAN", "program": "VASP 6.6.1", "values": {"volume": 18.96, "a": 4.09, "c": 9.067}}, {"method": "r²SCAN", "program": "ABINIT 10.8.3", "values": {"volume": 19.21, "a": 4.108, "c": 9.106}}, {"method": "r²SCAN+D3", "program": "our DFT code", "values": {"volume": 18.66, "a": 4.067, "c": 9.026}, "vCPU_hours": 0.041, "longest_run": "Our DFT code, r²SCAN+D3 single point with band energies (8 atoms, 64 k-points, bands at 63 k-points): 11 s on 4 vCPUs (AMD EPYC)"}, {"method": "r²SCAN+D4", "program": "our DFT code", "values": {"volume": 18.78, "a": 4.077, "c": 9.04}, "vCPU_hours": 0.037, "longest_run": "Our DFT code, r²SCAN+D4 single point with band energies (8 atoms, 64 k-points, bands at 63 k-points): 8 s on 4 vCPUs (AMD EPYC)"}, {"method": "r²SCAN+rVV10", "program": "our DFT code", "values": {"volume": 18.66, "a": 4.07, "c": 9.013}, "vCPU_hours": 0.041, "longest_run": "Our DFT code, r²SCAN+rVV10 single point with band energies (8 atoms, 64 k-points, bands at 63 k-points): 12 s on 4 vCPUs (AMD EPYC)"}, {"method": "r²SCAN-L", "program": "VASP 6.6.1", "values": {"volume": 19.01, "a": 4.1, "c": 9.046}}, {"method": "SCAN", "program": "VASP 6.6.1", "values": {"volume": 18.86, "a": 4.081, "c": 9.056}}], "hybrid functionals": [{"method": "B3LYP", "program": "our DFT code", "values": {"volume": 20.2, "a": 4.187, "c": 9.218}, "vCPU_hours": 0.34, "longest_run": "Our DFT code, B3LYP relaxation (8 atoms, 36 k-points, 6 steps): 48 s on 16 vCPUs (Intel Xeon)"}, {"method": "HSE06", "program": "our DFT code", "values": {"volume": 19.19, "a": 4.115, "c": 9.066}, "vCPU_hours": 0.23, "longest_run": "Our DFT code, HSE06 relaxation (8 atoms, 36 k-points, 5 steps): 21 s on 16 vCPUs (AMD EPYC)"}, {"method": "HSE06+D3", "program": "our DFT code", "values": {"volume": 18.21, "a": 4.044, "c": 8.909}, "vCPU_hours": 0.23, "longest_run": "Our DFT code, HSE06+D3 relaxation (8 atoms, 36 k-points, 5 steps): 29 s on 16 vCPUs (Intel Xeon)"}, {"method": "HSEsol", "program": "our DFT code", "values": {"volume": 18.43, "a": 4.061, "c": 8.938}, "vCPU_hours": 0.58, "longest_run": "Our DFT code, HSEsol relaxation (8 atoms, 36 k-points, 7 steps): 95 s on 16 vCPUs (Intel Xeon)"}, {"method": "PBE0", "program": "our DFT code", "values": {"volume": 19.15, "a": 4.113, "c": 9.052}, "vCPU_hours": 0.3, "longest_run": "Our DFT code, PBE0 relaxation (8 atoms, 36 k-points, 5 steps): 39 s on 16 vCPUs (Intel Xeon)"}, {"method": "r²SCAN0", "program": "our DFT code", "values": {"volume": 19.01, "a": 4.105, "c": 9.025}, "vCPU_hours": 0.23, "longest_run": "Our DFT code, r²SCAN0 relaxation (8 atoms, 36 k-points, 5 steps): 22 s on 16 vCPUs (AMD EPYC)"}, {"method": "r²SCANh", "program": "our DFT code", "values": {"volume": 18.99, "a": 4.098, "c": 9.049}, "vCPU_hours": 0.19, "longest_run": "Our DFT code, r²SCANh relaxation (8 atoms, 36 k-points, 5 steps): 15 s on 16 vCPUs (AMD EPYC)"}]}, "without_a_value": [{"methods": ["OFR2 in VASP"], "why": "Our set-up doesn't run it."}]}